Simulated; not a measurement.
{"material": "Two layers of BN, parallel, with added electrons or holes", "series": ["Two layers of BN, parallel: the density of added electrons changes"], "method": "Plane-wave PAW DFT in VASP, for free-standing layers, in r²SCAN+rVV10, rev-vdW-DF2, rev-vdW-DF2 with spin–orbit coupling and LDA at 550 eV and 36×36 k-points. Each method's structures were relaxed with no field or carriers, and their atoms are held, so only the electrons respond. Electrons are added, or for a negative density taken away, with Fermi–Dirac fillings at 300 K and a truncated Coulomb interaction. So their field is the same on both sides, as between two distant, equal gates. A point is null where that field would pull the electrons out into the vacuum. Energies are the electrons' free energies. There is no magnetism, and spin–orbit coupling only where it's named, though it can decide which valleys the carriers fill. VASP's BRMIX warning comes at the first mixing, since the runs start from neutral atoms. With added holes, the band edge is also sought between the k-points, every 0.02 Å⁻¹ along the lines of symmetry. Each layer's type of structure is assumed, and it may never have been made in that form. The FFT grids are set by hand, so that compared runs share them, and VASP warns wherever one is under its accurate size.", "definitions": "A stacking's letters are its planes' sites from the bottom, with capitals for the anions and a space between layers. Two layers are parallel if the sites run the same way from the first plane of each to its second. In the eclipsed stacking the facing anions lie over each other, and the hollow ones are a third and two thirds of the cell's long diagonal from it. The bridge lies midway between the hollows. The second hollow is the first's mirror image, with the opposite steps. The potential's step is the electrostatic potential in the vacuum above less that below, and so is positive where the dipole points up. With carriers, each side's sloping potential is carried on to the plane midway between the outermost atoms. Each list runs over the stated points.", "known_errors": ["Against measurements, r²SCAN+rVV10's mean absolute error, as a share of their mean, is 38% for the steps of MoS₂'s and WSe₂'s bilayers with up to 5×10¹² carriers/cm² (Deb et al., arXiv:2206.12215; 9 values, mostly too high; 82% in changes between like cases, with 8 of 13 the right way; mark missed). The marks are our own, and were set beforehand. In rev-vdW-DF2 with spin–orbit coupling the error is 52%, with 13 of those changes the right way. Those devices had one gate, where this calculation has two, and their authors warn that the probe underestimates the step under a gate.", "With the atoms held, the lattice's own response is missing."], "added_electrons_1e13_per_cm2": [-3, -1, -0.3, 0], "first hollow (Ab Bc)": {"potential's_step_mV": {"r²SCAN+rVV10": [20.0, 55.1, 91.4, 115.1], "LDA": [33.7, 85.0, 127.4, 151.2]}, "carriers'_share_on_each_layer_from_the_bottom": {"r²SCAN+rVV10": [[0.64, 0.36], [0.76, 0.24], [0.85, 0.15], null], "LDA": [[0.69, 0.31], [0.82, 0.18], [0.88, 0.12], null]}, "Fermi_level_over_the_carriers'_band_edge_meV": {"r²SCAN+rVV10": [-3.0, 30.0, 58.0, null], "LDA": [-3.0, 28.0, 56.0, null]}}, "energies_meV_per_cell": {"the bridge over the first hollow (Ab Bc)": {"r²SCAN+rVV10": [3.51, 4.21, 4.43, 4.52], "LDA": [3.63, 4.36, 4.57, 4.65]}}, "r²SCAN+rVV10_structure_of_the_first_hollow": {"cell_A": [[2.1632, -1.2489, 0.0], [2.1632, 1.2489, 0.0], [0.0, 0.0, 18.0]], "fractional_positions": {"N": "0.0000 0.0000 0.4085; 0.3333 0.3333 0.5915", "B": "0.3333 0.3333 0.4086; 0.6667 0.6667 0.5914"}}, "run_times": ["r²SCAN+rVV10 relaxation in VASP, 3 runs (2 to 4 atoms): 38 to 249 s each on 8 vCPUs (AMD EPYC).", "r²SCAN+rVV10 relaxation in VASP (4 atoms): 192 s on 16 vCPUs (AMD EPYC).", "r²SCAN+rVV10 single point and bands with carriers in VASP, 3 runs (4 atoms): 105 to 251 s each on 32 vCPUs (AMD EPYC, Intel Xeon).", "r²SCAN+rVV10 single point with carriers in VASP, 5 runs (4 atoms): 121 to 195 s each on 32 vCPUs (AMD EPYC, Intel Xeon).", "rev-vdW-DF2 relaxation in VASP, 3 runs (2 to 4 atoms): 56 to 181 s each on 8 vCPUs (AMD EPYC).", "rev-vdW-DF2 single point and bands with carriers in VASP, 3 runs (4 atoms): 53 to 340 s each on 32 vCPUs (AMD EPYC, Intel Xeon).", "rev-vdW-DF2 single point with carriers in VASP, 5 runs (4 atoms): 57 to 98 s each on 32 vCPUs (AMD EPYC, Intel Xeon).", "rev-vdW-DF2 single point and bands with carriers and spin–orbit coupling in VASP, 3 runs (4 atoms): 251 to 397 s each on 32 vCPUs (AMD EPYC).", "rev-vdW-DF2 single point with carriers and spin–orbit coupling in VASP, 5 runs (4 atoms): 291 to 987 s each on 32 vCPUs (AMD EPYC, Intel Xeon).", "LDA relaxation in VASP, 3 runs (2 to 4 atoms): 17 to 272 s each on 8 vCPUs (AMD EPYC).", "LDA single point and bands with carriers in VASP, 3 runs (4 atoms): 43 to 253 s each on 32 vCPUs (AMD EPYC, Intel Xeon).", "LDA single point with carriers in VASP, 5 runs (4 atoms): 25 to 80 s each on 32 vCPUs (AMD EPYC)."]}